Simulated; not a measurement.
{"formula": "CsICl2", "space_group": "R-3m", "property": "relaxed structure and formation energy", "method": {"name": "r²SCAN+rVV10", "program": "dft", "known_error": "On compounds with a large volume per atom in our tests, it missed measured formation enthalpies by 0.06 eV per atom and volumes by 1.7% on average. Its competing phases and elements may have used one too. Put on one zero, their energies agreed within 0.13 meV per atom in nine of ten, but about one magnetic run in fifty ended in another state."}, "notes": ["A learned potential took the relaxation's first steps, and DFT finished it. No distortion of lower symmetry was looked for, except any that an order of spins or orbitals brings, so the crystal may be unstable against one.", "The values with spin–orbit coupling rest on a further run, with no atom moved. All the others leave it out.", "The hull is built from a list of measured and predicted phases of these elements, in the same method. Most of those were relaxed by a learned potential and then loosely by DFT, which in a few left the potential's cell as it was.", "The formation energy is relative to bcc Cs, solid I₂ and Cl₂ molecules.", "The gap of a halide in r²SCAN+rVV10 is typically 25 to 35% too narrow, by our tests."], "structure": {"cell": {"a": 6.219, "c": 12.279}, "sites": [["Cs", "3a", 0, 0, 0], ["I", "3b", 0, 0, 0.5], ["Cl", "6c", 0, 0, 0.2919]], "relaxed_in": "r²SCAN+rVV10", "before_relaxation": {"source": "a measured one from the Crystallography Open Database", "space_group": "R-3m", "cell": {"a": 6.326, "c": 12.212}, "sites": [["Cs", "3a", 0, 0, 0], ["I", "3b", 0, 0, 0.5], ["Cl", "6c", 0, 0, 0.2913]]}}, "values": {"formation_energy_eV_per_atom": -1.385, "energy_above_hull_meV_per_atom": 0, "cohesive_energy_eV_per_atom": 2.6, "band_gap_eV": 2.46, "gap_is_direct": false, "least_direct_gap_eV": 2.74, "density_g_per_cm3": 4.01, "volume_Å3_per_atom": 34.28, "magnetic_order": "none", "formation_energy_with_spin_orbit_eV_per_atom": -1.388, "band_gap_with_spin_orbit_eV": 2.37, "least_direct_gap_with_spin_orbit_eV": 2.57, "dimensions_of_bonding": 3, "is_polar": false, "nearest_neighbours_Å": {"I–Cl": 2.55, "Cs–Cl": 3.58}, "neighbours": {"Cs": "8 Cl (2 at 3.58 and 6 at 3.63 Å) and 6 I at 4.13 Å", "I": "2 Cl at 2.55 Å (180° apart) and 6 Cs at 4.13 Å", "Cl": "1 I at 2.55 Å and 4 Cs (1 at 3.58 and 3 at 3.63 Å)"}, "lowest_mixture_of_other_formulas": [{"formula": "CsICl4", "space_group": "C2/c", "share_of_atoms": 0.5, "formation_energy_eV_per_atom": -1.102, "structure_is_from": "Alexandria"}, {"formula": "CsI2Cl", "space_group": "Pnma", "share_of_atoms": 0.333, "formation_energy_eV_per_atom": -1.178, "structure_is_by_analogy": true}, {"formula": "CsCl", "space_group": "Pm-3m", "share_of_atoms": 0.167, "formation_energy_eV_per_atom": -2.341, "structure_is_from": "the Materials Project"}], "energy_above_that_mixture_meV_per_atom": -52}, "measured": ["Measured at an unlisted temperature: a = 6.326 Å and c = 12.212 Å (Acta Crystallographica B 29, 2613, 1973; COD 2106471). The relaxed volume is 2.8% smaller. In the measured cell, the relaxed fractional coordinates put every atom within 0.01 Å of its measured place.", "The measured enthalpy of formation is −1.324 eV per atom, from reaction enthalpies with silver nitrate, taken here to be of the form with space group R-3m (Finch et al., Journal of the Chemical Society, Dalton Transactions, 1977).", "A measured enthalpy of formation is usually for about 298 K, and from the elements in their standard states. It includes zero-point motion and the heat that the compound and its elements take up from 0 K, which a calculated formation energy leaves out.", "Measured: density 3.86 g/cm³.", "Measured: formation enthalpy -511 kJ/mol (powder, reaction calorimetry with aqueous silver nitrate).", "Measured: formation enthalpy -511 kJ/mol, or -1.324 eV/atom (powder, reaction calorimetry with aqueous silver nitrate).", "Measured: volume 35.27 Å³/atom (diffraction)."], "notes_on_the_results": {"notes": ["Another structure of this formula, one from Alexandria in space group R-3m too but with its atoms arranged differently, lies 104 meV per atom above the crystal.", "The relaxed crystal is itself among the listed phases, one from the Materials Project, and the Materials Project or the COD lists a sample in its space group.", "No moments survive from a start with parallel spins.", "The band gap is indirect, from the zone-boundary point k = (0, 0.5, 1) to a point near k = (0, 0, 0.63). The least direct gap lies at a point near k = (0, 0.6, 0.69). Here k is in the reciprocal axes of the conventional cell."]}, "run_times": {"relaxation_and_ground_state": ["r²SCAN+rVV10 single point, 3 runs (4 atoms): from 4 s (50 k-points) to 8 s (7×7×7 k-mesh) on 4 vCPUs (AMD EPYC), summing to 19 s.", "r²SCAN+rVV10 relaxation (4 atoms, 4×4×4 k-mesh, 7 steps): 9 s on 4 vCPUs (AMD EPYC).", "r²SCAN+rVV10 single point with band energies, 3 runs (4 atoms, 80 k-points): from 5 s (bands at 19 k-points) to 6 s (bands at 36 k-points) on 4 vCPUs (AMD EPYC), summing to 17 s.", "r²SCAN+rVV10+SOC single point with band energies (4 atoms, 50 k-points, bands at 12 k-points): 7 s on 4 vCPUs (AMD EPYC).", "Together these used 3.5 vCPU-minutes."]}}